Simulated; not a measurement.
{"formula": "InN", "space_group": "P6_3mc", "property": "a dopant's or impurity's charge states, levels and formation energy", "of": {"defect": "La on In's site"}, "series": ["Guests on In's site in InN (P6_3mc)", "La on In's site in different crystals"], "results": {"r²SCAN": {"method": {"name": "r²SCAN supercell at one k-point, searched from several starting structures in PBEsol, corrected for its size, and set against HSE06's band edges, with the energies of the states that are stable or nearly so from a larger supercell of 140 atoms at four k-points", "program": "VASP 6.6.1 for the supercells and the alignment of the band edges, and our DFT code for the host's permittivities, gap in HSE06 and competing phases, with our own scripts for the search, the relaxations and the size correction", "known_error": "As it's run here, against 16 measured levels of s and p elements on a site (12 in Si or Ge), this method was 0.09 eV off on average, or 7% of the gap (34% at worst), where guessing mid-gap is 31% off. That passed our mark. It gave no value for 2 more. For impurities of all sorts it missed our pass mark in Ge, since it lacked over a fifth of the levels and it often mistook the change from one guest to another: 29 levels were 24% of the gap off on average, and mostly too high. The tests of the method as it's run here weren't blind: the calculation, and our rules for which values count, were refined after results on those cases had been seen, though nothing was fitted to them. Formation energies were checked only for 8 interstitial 3d metals in Si, and were 0.43 eV (16%) from measured ones on average, and mostly too low.", "formation_energies": "They are VASP's, all raised by 0.05 eV, which is our DFT code's difference from it on single points at a charge of 0, each with its own elements. That is because VASP's PAW files here are lighter."}, "values": {"host_band_gap_in_HSE06_eV": 0.68, "stable_charges": [0], "transition_levels": [], "formation_energy_with_fermi_level_at_valence_band_top_eV": {"0": 0.55}, "formation_energy_with_fermi_level_in_mid_gap_eV": 0.55, "growth_for_these_energies": {"chemical_potentials_from_elements_at_0_K_eV": {"La": -2.83, "In": 0.0}, "in_equilibrium_with": ["elemental In", "solid LaN from our own calculations"]}}, "bader_charges": {"method": "Bader's partition of r²SCAN's density in our DFT code, on VASP's structures and spins, in units of e. They are usually much smaller than formal charges.", "by_the_cell's_charge": {"0": {"guest": 1.87, "atom_that_it_replaces": 1.55, "nearest_neighbours": [{"element": "N", "count": 4, "mean_charge": -1.61, "in_the_perfect_crystal": -1.55}]}}}, "second_code": {"method": "Our DFT code repeated the stable states in r²SCAN as single points on VASP's structures and spins, with its own PAW files and its own energies of the elements. It then searched each for a lower electronic state, with the spin free and the atoms held. The structures, the band edges, any change in a larger supercell and any hydrogen-like estimate are taken from the first calculation, so those aren't checked.", "formation_energy_from_the_elements_in_mid_gap": {"VASP_eV": -2.33, "dft_eV": -2.29, "difference_as_percent": 2.0}, "search_by_charge": {"0": "It found no state more than 0.05 eV lower."}}}, "HSE06": {"method": {"name": "HSE06 supercell at one k-point, with the atoms relaxed from where r²SCAN left them after a search in PBEsol, and corrected for its size, with r²SCAN's changes of energy in a larger supercell of 140 atoms at four k-points", "program": "Our DFT code, after the semilocal runs in VASP 6.6.1, with our own scripts for the search, the relaxations and the size correction", "known_error": "As it's run here, against 18 measured levels of s and p elements on a site (13 in Si or Ge), this method was 0.08 eV off on average, or 9% of the gap (36% at worst), and mostly too high, where guessing mid-gap is 32% off. That passed our mark. For impurities of all sorts it missed our pass mark in Ge, since it lacked over a fifth of the levels and it often mistook the change from one guest to another: 30 levels were 24% of the gap off on average, and mostly too high. The tests of the method as it's run here weren't blind: the calculation, and our rules for which values count, were refined after results on those cases had been seen, though nothing was fitted to them."}, "values": {"host_band_gap_eV": 0.68, "stable_charges": [0], "transition_levels": []}}, "DD-RSH-CAM": {"method": {"name": "DD-RSH-CAM supercell at one k-point, with the atoms relaxed from where r²SCAN left them after a search in PBEsol, and corrected for its size, with r²SCAN's changes of energy in a larger supercell of 140 atoms at four k-points", "program": "Our DFT code, after the semilocal runs in VASP 6.6.1, with our own scripts for the search, the relaxations and the size correction", "known_error": "As it's run here, against 16 measured levels of s and p elements on a site (13 in Si or Ge), this method was 0.10 eV off on average, or 10% of the gap (42% at worst), and mostly too high, where guessing mid-gap is 31% off. That passed our mark. It gave no value for 2 more. For impurities of all sorts it missed our pass mark in Ge, since it lacked over a fifth of the levels and it often mistook the change from one guest to another: 30 levels were 23% of the gap off on average, and mostly too high. The tests of the method as it's run here weren't blind: the calculation, and our rules for which values count, were refined after results on those cases had been seen, though nothing was fitted to them."}, "values": {"host_band_gap_eV": 0.68, "stable_charges": [0], "transition_levels": []}}}, "agreement": "The functionals r²SCAN, HSE06 and DD-RSH-CAM agree that this defect stays neutral, with no donor or acceptor level. These results aren't independent: the hybrids start from r²SCAN's structures and spins, or from each other's, and try no other charge, and r²SCAN takes HSE06's band edges.", "formation_energy_from_the_elements_in_mid_gap": {"about": "The guest comes from its element at 0 K, and any atom that it replaces returns to its own, so no compound limits their chemical potentials. The Fermi level is in the middle of HSE06's gap, and each method has its own lowest charge there. The elements have r²SCAN's structures and magnetic orders in each method, but for weak moments and moves worth under 0.05 eV, and any change that r²SCAN found in a larger supercell is added in each. Unless it's noted otherwise, the r²SCAN and rev-vdW-DF2 values are VASP's, shifted by our DFT code's difference from it on single points in r²SCAN. The HSE06 value comes from the same code and supercells as its levels, with no dispersion forces. The rev-vdW-DF2 value comes from single points in VASP on r²SCAN's structures and spins, at each charge within 0.5 eV of the lowest in r²SCAN. HSE06's and rev-vdW-DF2's formation energies haven't been checked against measurements. HSE06's value rests on elemental La, and a hybrid is poorly suited to a metal with partly filled d bands.", "r²SCAN": {"program": "VASP, shifted towards our DFT code", "charge": 0, "energy_eV": -2.29}, "HSE06": {"program": "our DFT code", "charge": 0, "energy_eV": -2.45, "by_charge_with_fermi_level_at_valence_band_top_eV": {"0": -2.45}}, "rev-vdW-DF2": {"program": "VASP, shifted towards our DFT code", "charge": 0, "energy_eV": -2.22}, "agreement": {"on_the_sign": "they agree", "spread_eV": 0.23, "spread_as_percent_of_the_mean_size": 10}}, "explaining_quantities": {"about": "These are for the first supercell, and the charges that came out stable, except those whose energy is only an estimate. Each functional relaxes from the last one's structure, and stops once it's predicted to gain under 8 meV more (16 in r²SCAN, after its first step), so distances may be a few hundredths of an Å off its own minimum, or still the last one's. One k-point can split bonds that should be equal, by as much as 6% for a soft centre in a narrow gap, and so a splitting of that size doesn't show a real distortion. A guest's move off its site may be false too. Orbitals are Kohn–Sham ones at the supercell's one k-point, which misses the band edges, and count from that functional's own valence-band top with no correction for the cell's charge, so they aren't transition levels. The nearest atoms needn't all be bonded.", "host_band_edges_on_r²SCAN's_structure_with_the_mean_potentials_aligned": {"r²SCAN": {"valence_band_top_eV": 0.0, "conduction_band_bottom_eV": 0.08}, "HSE06": {"valence_band_top_eV": -0.49, "conduction_band_bottom_eV": 0.19}}, "host_static_permittivity_in_HSE06_principal_values": [12.0, 12.0, 13.5], "r²SCAN": {"moments_and_shares": "within VASP's atomic spheres", "nearest_atoms_of_the_replaced_atom_Å": {"N": [2.16, 2.16, 2.16, 2.17]}, "by_charge": {"0": {"nearest_atoms_Å": {"N": [2.35, 2.36, 2.36, 2.39]}, "guest_off_its_site_Å": 0.03, "largest_move_of_a_host_atom_Å": 0.22, "the_cell's_moment_μB": 0, "highest_filled_orbital": {"eV": -0.13, "percent_on_the_guest": 2}, "lowest_empty_orbital": {"eV": 1.4, "percent_on_the_guest": 1}}}}, "HSE06": {"moments_and_shares": "Hirshfeld's and Voronoi's, in our DFT code", "nearest_atoms_of_the_replaced_atom_Å": {"N": [2.16, 2.16, 2.16, 2.17]}, "by_charge": {"0": {"nearest_atoms_Å": {"N": [2.33, 2.34, 2.34, 2.38]}, "guest_off_its_site_Å": 0.03, "largest_move_of_a_host_atom_Å": 0.19, "the_cell's_moment_μB": 0, "highest_filled_orbital": {"eV": -0.19, "percent_on_the_guest": 1}, "lowest_empty_orbital": {"eV": 2.01, "percent_on_the_guest": 1}}}}, "DD-RSH-CAM": {"moments_and_shares": "Hirshfeld's and Voronoi's, in our DFT code", "nearest_atoms_of_the_replaced_atom_Å": {"N": [2.16, 2.16, 2.16, 2.17]}, "by_charge": {"0": {"nearest_atoms_Å": {"N": [2.33, 2.34, 2.34, 2.38]}, "guest_off_its_site_Å": 0.03, "largest_move_of_a_host_atom_Å": 0.19, "the_cell's_moment_μB": 0, "highest_filled_orbital": {"eV": -0.21, "percent_on_the_guest": 1}, "lowest_empty_orbital": {"eV": 2.18, "percent_on_the_guest": 1}}}}}, "structure": {"host": {"relaxed_in": "r²SCAN", "relaxed_by": "our DFT code", "cell": {"a": 3.547, "c": 5.722}, "sites": [["In", "2b", "1/3", "2/3", 0], ["N", "2b", "1/3", "2/3", 0.3794]], "starting_structure": "a measured one from the Crystallography Open Database"}, "defect_in_r²SCAN": {"supercell_vectors_Å": [[10.642, 0.0, 0.0], [5.321, 9.217, 0.0], [0.0, 0.0, 11.444]], "the_16_nearest_atoms_from_the_guest_by_charge_Å": {"0": [["N", -1.93, -1.12, -0.75], ["N", 1.95, -1.11, -0.75], ["N", 0.02, 2.24, -0.75], ["N", 0.01, 0.0, 2.39], ["N", 0.01, 0.0, -3.47], ["In", 0.01, 2.1, -2.89], ["In", 1.82, -1.04, -2.89], ["In", -1.81, -1.05, -2.89], ["In", -3.57, 0.0, 0.02], ["In", -1.79, -3.09, 0.02], ["In", -1.77, 3.12, 0.02], ["In", 1.82, -3.09, 0.02], ["In", 1.8, 3.11, 0.02], ["In", 3.59, 0.0, 0.02], ["In", -1.78, -1.03, 2.96], ["In", 1.8, -1.03, 2.95]]}}}, "notes": {"on all the methods": ["Charges from +2 to −2 were calculated, in a supercell of 72 atoms whose images lie 10.6 Å apart. There, at one mean-value k-point, away from Γ, VASP relaxed 25 defect structures with PBEsol, and then, with r²SCAN, the best at each charge that the defect held. A relaxation stops, often at its first step in the second functional, once it is predicted to gain under 4 meV more in the first or 8 meV in the second (16 after its first step), and that gain is counted. One that runs out of steps may have up to 50 meV left. The size correction (after Kumagai and Oba) uses a static permittivity of 12.0 to 13.5 by axis, from our DFT code's perturbation theory with HSE06. That permittivity may not be converged. Of the structures in PBEsol, 4 began from random distortions, at a charge of 0. Where PBEsol left other forms near the best there, the lowest few were relaxed in r²SCAN too. Last, one in PBEsol began from the best structure of a nearby charge. That stage found no clearly lower state that is counted.", "An electron that might trap itself beside it wasn't sought.", "Only the nearest neighbours are listed, so longer bonds may be left out.", "Every value leaves out spin–orbit coupling.", "The host was relaxed with its symmetry kept. On a coarser k-mesh that both codes took, VASP's gap with the supercell's PAW files differs from our DFT code's in HSE06 by −0.010 eV (−1.4%), and in DD-RSH-CAM by +0.002 eV (+0.3%).", "DD-RSH-CAM's share of exact exchange comes from the electronic permittivity in HSE06, since r²SCAN nearly closes the gap, and wasn't made self-consistent. Fitted to the screening in the random-phase approximation on r²SCAN's bands, its inverse range is 1.35 Å⁻¹.", "The search can still miss a lower structure. In 91 settled defects of a random sample, twelve further random starting structures at each charge that they held lowered the least energy at some Fermi level by over 0.1 eV in 11, in r²SCAN's first supercell. The median of those falls was 0.4 eV (17% of the gap), and the largest 1.9 eV. Counting unstable charges too, 27 of 424 states fell by over 0.1 eV. This record's values include no such further random structures.", "To scale any error here, 0.1 eV is 15% of this crystal's gap in HSE06. The tests and other runs of ours that the methods' notes cite mostly used earlier builds of the programs."], "on r²SCAN": ["Aligned by the mean electrostatic potential, HSE06's valence-band top lies 0.49 eV below r²SCAN's, and its conduction-band bottom 0.11 eV above r²SCAN's, whose gap is 0.08 eV with the supercell's settings. Unless it is said below, a deep level stays put while those edges move, so its depth changes by that edge's shift.", "With r²SCAN, VASP also relaxed the states that are stable or nearly so in a larger supercell, of 140 atoms whose images lie 13.6 Å apart, and corrected them likewise. That changed their energies by −0.04 eV at 0. In that cell they and the perfect crystal were last relaxed with four k-points in place of one, which by itself changed their energies by up to 0.01 eV. The results include those changes, while the structures are the first cell's. Any other charge takes the change of the nearest one that was repeated. Counting from the valence-band top, the first cell alone gave no level in the gap.", "The defect is neutral at every Fermi level, with no level in the gap.", "At a charge of 0, it has 4 N at 2.35 to 2.39 Å, where In had 4 N at 2.16 Å.", "By these energies the crystal can't form from N₂ at 1000 K and 1 bar (−1.03 eV for N), so the growth that needs the least of that gas is taken, whether or not it is the best.", "Where La has a partly filled d or f shell, its levels are less sure, since r²SCAN misplaces such a shell.", "With the Fermi level at the valence-band top, the formation energy is 2.73 eV at a charge of +2. By these runs that charge is never stable, and in a larger cell the defect may not keep it.", "The chemical potentials rest on energies at 0 K in r²SCAN, by our DFT code, of the elements, the host and any competing phases, each relaxed within its symmetry and searched for lower magnetic states in small cells. Those phases were picked from lists of known and predicted crystals by earlier calculations and learned potentials' estimates, so one may have been missed. Unmeasured cells that seem to be only the host with a little of the guest weren't counted."], "on HSE06": ["Our DFT code then relaxed the perfect cell and three of the defect's structures in HSE06, on the same lattice. The perfect cell's atoms hardly moved. The valence-band top and the gap of 0.68 eV are HSE06's by our DFT code for the crystal's own cell, whose atoms were relaxed likewise, but on a k-mesh and with its symmetry kept. That hardly changed the gap.", "At each structure's end our DFT code searched for a lower electronic state, with the net spin free. The atoms were held in that search, so it can miss a state that is lower only once they have moved. For the states that count it found none more than 0.03 eV lower.", "With r²SCAN, VASP also relaxed the states that are stable or nearly so in a larger supercell, of 140 atoms whose images lie 13.6 Å apart, and corrected them likewise. That changed their energies by −0.04 eV at 0. In that cell they and the perfect crystal were last relaxed with four k-points in place of one, which by itself changed their energies by up to 0.01 eV. HSE06 wasn't run in that cell, and its energies at those charges are given the same changes. Any other charge takes the change of the nearest one that was repeated.", "The defect is neutral at every Fermi level, with no level found in the gap. No positive state was found to be stable in the gap. No negative state was found to be stable in the gap.", "Counting from the valence-band top, the study from r²SCAN's energies, in the same gap, has no level in the gap.", "At a charge of 0, it has 4 N at 2.33 to 2.38 Å, where In had 4 N at 2.16 Å.", "The defect's own relaxation in HSE06 gained 0.06 eV at +2, 0.07 eV at +1 and 0.01 eV at 0.", "Where La has a partly filled d or f shell, its levels are less sure, since its starting structures and spins come from semilocal functionals, and a hybrid too can misplace such a shell."], "on DD-RSH-CAM": ["Our DFT code then relaxed the perfect cell and three of the defect's structures in DD-RSH-CAM, on the same lattice. The perfect cell's atoms hardly moved. The valence-band top and the gap of 0.68 eV are DD-RSH-CAM's by our DFT code for the crystal's own cell, whose atoms were relaxed likewise, but on a k-mesh and with its symmetry kept. That hardly changed the gap. DD-RSH-CAM's share of exact exchange falls from 100% at short range to 14% at long range, which is the inverse of the crystal's electronic permittivity, and is half way between at 0.4 Å.", "At each structure's end our DFT code searched for a lower electronic state, with the net spin free. The atoms were held in that search, so it can miss a state that is lower only once they have moved. For the states that count it found none more than 0.03 eV lower.", "With r²SCAN, VASP also relaxed the states that are stable or nearly so in a larger supercell, of 140 atoms whose images lie 13.6 Å apart, and corrected them likewise. That changed their energies by −0.04 eV at 0. In that cell they and the perfect crystal were last relaxed with four k-points in place of one, which by itself changed their energies by up to 0.01 eV. DD-RSH-CAM wasn't run in that cell, and its energies at those charges are given the same changes. Any other charge takes the change of the nearest one that was repeated.", "The defect is neutral at every Fermi level, with no level found in the gap. No positive state was found to be stable in the gap. No negative state was found to be stable in the gap.", "Counting from the valence-band top, the study from r²SCAN's energies, in HSE06's gap of 0.7 eV, has no level in the gap.", "At a charge of 0, it has 4 N at 2.33 to 2.38 Å, where In had 4 N at 2.16 Å.", "The defect's own relaxation in DD-RSH-CAM gained 0.07 eV at +2, 0.19 eV at +1 and 0.02 eV at 0.", "Where La has a partly filled d or f shell, its levels are less sure, since its starting structures and spins come from semilocal functionals, and a hybrid too can misplace such a shell."]}, "run_times": ["HSE06 single point, with a search for lower states, in our DFT code (72 atoms): 283 s on 8 vCPUs (AMD EPYC).", "HSE06 relaxation, with a search for lower states, in our DFT code, 4 runs (72 atoms): 118 to 1,044 s each on 8 vCPUs (AMD EPYC).", "HSE06 band edges of the host in our DFT code (4 atoms): 7 s on 16 vCPUs (AMD EPYC).", "HSE06 relaxation of the host's own cell in our DFT code (4 atoms): 11 s on 8 vCPUs (AMD EPYC).", "DD-RSH-CAM single point, with a search for lower states, in our DFT code (72 atoms): 389 s on 8 vCPUs (AMD EPYC).", "DD-RSH-CAM relaxation, with a search for lower states, in our DFT code, 4 runs (72 atoms): 257 to 5,425 s each on 8 vCPUs (AMD EPYC, Intel Xeon).", "DD-RSH-CAM band edges of the host in our DFT code, 2 runs (4 atoms): 10 to 19 s each on 16 vCPUs (AMD EPYC, Intel Xeon).", "DD-RSH-CAM relaxation of the host's own cell in our DFT code (4 atoms): 12 s on 8 vCPUs (AMD EPYC).", "HSE06 single point of a reference in our DFT code, 2 runs (1 to 4 atoms): 24 to 67 s each on 8 vCPUs (AMD EPYC).", "r²SCAN single point, with a search for lower states, in our DFT code, 2 runs (72 atoms): 39 to 97 s each on 8 vCPUs (AMD EPYC).", "r²SCAN single point of a reference in our DFT code, 2 runs (1 to 4 atoms): 5 to 13 s each on 8 vCPUs (AMD EPYC, Intel Xeon)."]}